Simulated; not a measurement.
{"formula": "NaAlTi3O8", "space_group": "Cm", "property": "refractive index and optical absorption", "method": {"name": "r²SCAN by independent particles, moved to HSE06's gap, without excitons, local fields, phonons or spin–orbit coupling", "program": "dft", "known_error": "In our tests on 54 crystals with direct gaps over 1.2 eV, it missed the refractive index measured below the gap by 3% on average, while Abbe numbers were about a quarter too high, and absorption near the edge was often only half the measured."}, "notes": ["The onsets share the error of HSE06's gap. In our tests on 35 oxides of early transition metals to which it gave over 4 eV, HSE06's gap was always wider than the measured one, mostly an edge of absorption, by 1.0 eV on average.", "Coordinates of k are in the reciprocal axes of the conventional cell.", "The remaining notes are on the crystal's structure and ground state.", "In a wide-gap oxide of Ti, V, Nb, Ta, Mo or W, the gap in r²SCAN is typically 0 to 15% below the measured edge of absorption, by our tests."], "values": {"refractive_index_at_long_wavelengths": 2.11, "electronic_permittivity": 4.46, "refractive_index_at_589_nm": 2.18, "refractive_index_at_589_nm_by_polarisation": {"along b": 2.15, "at 8° from a": 2.16, "nearly perpendicular to the ab plane": 2.22}, "birefringence_at_long_wavelengths": 0.062, "birefringence_at_589_nm": 0.066, "abbe_number": 24, "onset_of_direct_absorption_at_1_per_μm_eV": 4.46, "onset_above_band_gap_eV": 0.19, "onset_of_direct_absorption_at_10_per_μm_eV": 4.87, "direct_absorption_at_589_nm_per_μm": 0, "efficiency_of_an_ideal_solar_cell_0.5_μm_thick_by_direct_absorption_percent": 0.0}, "structure": {"cell": {"a": 12.122, "b": 3.763, "c": 6.439, "beta": 108.09}, "sites": [["Na", "2a", 0, 0, 0], ["Al", "2a", 0.3135, 0, 0.7472], ["Ti", "2a", 0.4131, 0, 0.3331], ["Ti", "2a", 0.6197, 0, 0.7559], ["Ti", "2a", 0.7183, 0, 0.3516], ["O", "2a", 0.1581, 0, 0.7635], ["O", "2a", 0.2537, 0, 0.4129], ["O", "2a", 0.386, 0, 0.0453], ["O", "2a", 0.4606, 0, 0.6966], ["O", "2a", 0.5748, 0, 0.4218], ["O", "2a", 0.6445, 0, 0.0649], ["O", "2a", 0.7863, 0, 0.7093], ["O", "2a", 0.8791, 0, 0.3447]], "relaxed_in": "r²SCAN", "starting_structure": "a calculated one from the Materials Project"}, "ground_state": {"method": "r²SCAN", "program": "dft", "energy_above_hull_meV_per_atom": 3, "magnetic_order": "none"}, "notes_on_the_results": {"notes": ["Every transition is moved up by 1.22 eV, which makes the least direct gap 4.44 eV, as in HSE06. The band gap in HSE06 is 4.27 eV, and without phonons nothing is absorbed between the two.", "The transition across r²SCAN's least direct gap, at a point near k = (0.43, 0, −0.12), is weak: its Kane energy 2|p|²/m is 0.18 eV, as a mean over polarisations. The first transition at that point whose mean Kane energy is 1 eV or more lies 2.04 eV higher.", "Some polarisation reaches 1 per μm at 4.44 eV, and at 4.80 eV all of them do, a spread of 0.36 eV. The first polarisation lies along b and the last at 25° from a, 90° apart.", "Up to 11 eV, the mean ε₂, smoothed by 0.1 eV, has peaks of 7.8 at 6.1 eV and 5.5 at 8.6 eV."]}, "run_times": {"this_property": ["HSE06 single point with band energies (13 atoms, 36 k-points, bands at 7 k-points): 18 s on 16 vCPUs (AMD EPYC).", "r²SCAN single point with independent-particle optics (13 atoms, 135 k-points, 97 bands, k·p interpolation between the k-points): 77 s on 4 vCPUs (Intel Xeon).", "r²SCAN single point with independent-particle optics (13 atoms, 135 k-points, 1 k-point for the optics, 35 empty bands): 40 s on 4 vCPUs (Intel Xeon).", "Together these used 13 vCPU-minutes."]}}